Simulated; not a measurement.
{"formula": "YB", "space_group": "Pnma", "property": "surface energy and work function", "of": {"face": "(1 0 1)", "termination": "2 Y, with Y at 0.93 Å beneath it as cut"}, "method": {"name": "r²SCAN on a slab", "program": "dft", "known_error": "In our r²SCAN tests on four faces of Fe and Ni, work functions were 0.25 to 1.0 eV too low, and Fe's mean surface energy matched measurement; other magnets' are untested."}, "notes": ["The slab was started in the crystal's magnetic order, and no other was tried at the face.", "The surface stress is rough: in our test on one face of a metal, it went from 0.8 to 1.9 N/m with the mesh and the thickness.", "The cut breaks 13.6 Y–B (2.73 to 2.91 Å) and 13.6 Y–Y (3.30 to 3.44 Å) bonds per nm², for the two new faces together.", "The slab is bare and stoichiometric. A learned potential (PET-OMat) chose its cut and starting positions, from which r²SCAN relaxed it. A reconstruction may have been missed, and no other thickness was tried."], "caution": "The crystal's structure or ground state is in some doubt; see the notes after the results.", "structure": {"cell": {"a": 7.482, "b": 5.824, "c": 6.731}, "sites": [["Y", "4c", 0.0944, 0.25, 0.1944], ["Y", "4c", 0.1972, 0.25, 0.6965], ["B", "8d", 0.0812, 0.6027, 0.4923]], "relaxed_in": "r²SCAN", "starting_structure": "a calculated one from the Alexandria database", "slab": {"atoms": 48, "thickness_A": 15.0, "surface_cell": {"a": 5.82, "b": 10.06, "gamma": 90.0}}}, "values": {"surface_energy_J_per_m2": 1.15, "work_function_eV": 2.67, "tensile_surface_stress_averaged_over_directions_N_per_m": 2.0, "outer_atoms_move_out_from_slab_middle_A": {"Y": -0.07}}, "ground_state": {"method": "r²SCAN", "program": "dft", "energy_above_hull_meV_per_atom": 52, "magnetic_order": "antiferromagnetic"}, "notes_on_the_results": {"notes": ["The remaining notes are on the crystal's structure and ground state.", "Another structure of this formula, one from Alexandria in space group Cmcm, lies 34 meV per atom below the crystal.", "Only some starts reach its moments, and DFT often gives such a metal moments that the real one lacks, so this one's may not be real."]}, "run_times": {"this_property": ["The learned potential PET-OMat, first guess at the structure, which DFT may not use (16 atoms): 10 s on 4 vCPUs (Intel Xeon).", "The learned potential PET-OMat, screening and relaxations of candidate slabs, 3 runs (at most 96 atoms): from 73 s (1 face) to 9.9 min (15 faces) on 16 vCPUs, summing to 13 min.", "r²SCAN relaxation in a fixed cell, 4 runs (spin-polarised, cell with vacuum): from 4.7 min (32 atoms, 35 k-points, 5 steps) to 7.8 min (48 atoms, 28 k-points, 6 steps) on 16 vCPUs (Intel Xeon), summing to 24 min.", "r²SCAN single point, 6 runs (spin-polarised): from 2.4 min (16 atoms, 810 k-points) to 10 min (32 atoms, 80 k-points, cell with vacuum) on 16 vCPUs (Intel Xeon), summing to 34 min.", "Together these used 19 vCPU-hours.", "These runs were for 3 cuts of its faces together."]}}